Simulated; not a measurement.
{"formula": "Rb2MnGeBr6", "space_group": "Fm-3m", "property": "refractive index and optical absorption", "method": {"name": "r²SCAN+U+rVV10 by independent particles, moved to HSE06's gap, without excitons, local fields, phonons or spin–orbit coupling", "program": "dft", "known_error": "We have no test on magnets, and in our tests on 54 other crystals with direct gaps over 1.2 eV, it missed the refractive index measured below the gap by 3% on average."}, "notes": ["In a magnet one shift for all transitions is crude, and those within an ion's own shell, which colour many such crystals, are missing. Its magnetic order, with its orbitals, has less symmetry than the given structure, and so adds to any difference between polarisations. Domains, or warmth, would average that part out.", "The onsets share the error of HSE06's gap. We have no test on such magnets, and in our tests on 44 magnetic insulators of 3d metals HSE06 missed the measured gap by 0.7 eV on average.", "The remaining notes are on the crystal's structure and ground state.", "In our tests on five chlorides and bromides, the gap in r²SCAN with a U was up to 1.5 eV too narrow.", "r²SCAN+U+rVV10 can choose the wrong magnetic order, or give one to a crystal that really has none."], "caution": "Some of these results are doubtful; see the notes after them.", "structure": {"cell": {"a": 10.8}, "sites": [["Rb", "8c", 0.25, 0.25, 0.25], ["Mn", "4a", 0, 0, 0], ["Ge", "4b", 0.5, 0.5, 0.5], ["Br", "24e", 0.2459, 0, 0]], "relaxed_in": "r²SCAN+U+rVV10 (U = 1.7 eV on Mn)", "starting_structure": "a calculated one from the Alexandria database"}, "values": {"refractive_index_at_long_wavelengths": 2.07, "electronic_permittivity": 4.27, "refractive_index_at_589_nm": 2.19, "abbe_number": 10, "onset_of_direct_absorption_at_1_per_μm_eV": 3.09, "onset_above_band_gap_eV": 0.33, "onset_of_direct_absorption_at_10_per_μm_eV": 3.46, "direct_absorption_at_589_nm_per_μm": 0, "efficiency_of_an_ideal_solar_cell_0.5_μm_thick_by_direct_absorption_percent": 3.9}, "ground_state": {"method": "r²SCAN+U+rVV10", "program": "dft", "energy_above_hull_meV_per_atom": 36, "magnetic_order": "antiferromagnetic"}, "notes_on_the_results": {"notes": ["Every transition is moved up by 0.47 eV, which makes the least direct gap 2.84 eV, as in HSE06. The band gap in HSE06 is 2.76 eV, and without phonons nothing is absorbed between the two.", "The transition across r²SCAN+U+rVV10's least direct gap is forbidden or nearly so: its Kane energy 2|p|²/m is under 0.01 eV. The first transition at that point whose mean Kane energy is 1 eV or more lies 0.70 eV higher.", "The polarisations' onsets lie close together: their spread, from where one reaches 1 per μm to where all do, is 0.06 eV.", "Up to 10 eV, the mean ε₂, smoothed by 0.1 eV, has 5 peaks, of which the lowest in energy and the most prominent are 5.0 at 3.9 eV, 5.8 at 4.6 eV, 2.7 at 7.1 eV and 4.9 at 8.7 eV.", "Sunlight (AM1.5G) offers 3.5 mA/cm² above the band gap of 2.76 eV, of which a film 500 nm thick on a mirror, with no reflection at its front, absorbs 1.7 by direct transitions. With only the radiative loss of a perfect absorber with that gap, a film's efficiency would be 3.9%.", "The order of its spins splits polarisations that the given structure makes alike, so the spread of the onsets is unsure, and the birefringence may owe something to that order."]}, "run_times": {"this_property": ["HSE06 single point with band energies (20 atoms, 16 k-points, bands at 2 k-points, spin-polarised): 50 s on 16 vCPUs (Intel Xeon).", "PBEsol+U single point (20 atoms, 4 k-points, spin-polarised): 7 s on 4 vCPUs (Intel Xeon).", "HSE06 single point (20 atoms, 16 k-points, spin-polarised): 38 s on 16 vCPUs (Intel Xeon).", "r²SCAN+U+rVV10 single point with independent-particle optics (20 atoms, 64 k-points, 208 bands, k·p interpolation between the k-points, spin-polarised): 87 s on 16 vCPUs (Intel Xeon).", "r²SCAN+U+rVV10 single point with independent-particle optics (20 atoms, 64 k-points, 1 k-point for the optics, 49 empty bands, spin-polarised): 42 s on 16 vCPUs (Intel Xeon).", "Together these used 58 vCPU-minutes."]}}